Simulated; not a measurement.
{"formula": "RbCuZrS3", "space_group": "Cmcm", "property": "orbital make-up of the electronic states", "method": {"name": "r²SCAN, with Löwdin's projections of the states", "program": "our DFT code", "known_error": "In our tests on 61 crystals, our DFT code and VASP agreed within 0.05 eV on a centre and 1 point on a share nine times in ten, but another choice of orbitals often changes a share by 10 to 60% of itself, and typically moves a centre by 0.1 eV, or by 0.3 for an early metal's d and 0.7 for a metal's p."}, "notes": ["Our DFT code projects the states on free atoms' orbitals, made orthogonal by Löwdin's method, and our own script averages over energy, so counts and shares are approximate.", "A shell's centre is the mean energy of the middle 80% of its filled states, over all its element's atoms, and its marks are the means around their 10% and 90% points. Its count includes its share of the bonds, so a formally empty shell has one too.", "Energies are from the valence-band top, and states are counted down to −12 eV, or −17 for Rb 4p, Zr 4d and S 3p. A shell may have gaps between its marks, so its centre is a mean and needn't be a level. Weight in a distant band can pull a mark far out, and the centre too.", "The shares of the highest filled and the lowest empty state are means over any states that are degenerate with them. Those within 0.3 eV can differ, since a flatter band nearby can outweigh that state.", "The rest of the states lies in shells that aren't named, such as most elements' outer s, or in no orbital, as between the atoms. Most metals' empty p shells aren't projected on, so their neighbours' counts and shares take in part of that weight.", "These states are calculated without spin–orbit coupling, which would split Rb 4p.", "The remaining notes are on the crystal's structure and ground state.", "r²SCAN puts Cu's and Ag's filled d levels too high, so such a compound's gap is typically 0.6 to 1.1 eV too narrow, and can close."], "values": {"filled_shells": {"Rb 4p": {"electrons_per_atom": 6.0, "centre_eV": -11.22, "lower_mark_eV": -11.5, "upper_mark_eV": -11.1}, "Cu 3d": {"electrons_per_atom": 9.6, "centre_eV": -2.39, "lower_mark_eV": -4.0, "upper_mark_eV": -0.9}, "Zr 4d": {"electrons_per_atom": 2.7, "centre_eV": null, "lower_mark_eV": null, "upper_mark_eV": -1.4}, "S 3p": {"electrons_per_atom": 4.9, "centre_eV": -3.29, "lower_mark_eV": -5.0, "upper_mark_eV": -1.0}}, "shares_within_0.3_eV_of_the_valence_band_top_percent": {"S 3p": 56, "Cu 3d": 38, "Zr 4d": 3, "the rest": 2}, "shares_within_0.3_eV_of_the_conduction_band_bottom_percent": {"Zr 4d": 75, "S 3p": 14, "Cu 3d": 2, "the rest": 9}, "shares_of_the_highest_filled_state_percent": {"S 3p": 63, "Cu 3d": 36, "the rest": 1}, "shares_of_the_lowest_empty_state_percent": {"Zr 4d": 75, "S 3p": 10, "Cu 3d": 3, "the rest": 12}}, "structure": {"cell": {"a": 3.767, "b": 14.742, "c": 9.83}, "sites": [["Rb", "4c", 0, 0.2571, 0.25], ["Cu", "4c", 0, 0.5345, 0.25], ["Zr", "4a", 0, 0, 0], ["S", "4c", 0, 0.9416, 0.25], ["S", "8f", 0, 0.3841, 0.553]], "relaxed_in": "r²SCAN", "starting_structure": "a calculated one from the Alexandria database"}, "ground_state": {"method": "r²SCAN", "program": "our DFT code", "energy_above_hull_meV_per_atom": 0, "magnetic_order": "none"}, "notes_on_the_results": {"notes": ["Part of Zr 4d lies far down, among the s bands, which pull its lower mark down to −10.4 eV, and can pull its centre too, which comes out at −3.98 eV, so neither is given as a value.", "The highest energy at which Rb 4p holds most of the states is −11.00 eV, and the next band begins 4.90 eV above that."]}, "run_times": {"this_property": ["Our DFT code, r²SCAN single point with density of states (12 atoms, 192 k-points, 1,350-point k-mesh for the density of states): 19 s on 16 vCPUs (AMD EPYC)."]}}